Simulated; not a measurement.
{"formula": "Sr2InVO6", "space_group": "Fm-3m", "property": "spin–orbit splittings at the band edges", "method": {"name": "r²SCAN with spin–orbit coupling", "program": "dft", "known_error": "In our tests on 11 semiconductors with no atom heavier than tellurium, r²SCAN's split-off energies were typically 5% under the measured ones (in Carrier and Wei, arXiv:cond-mat/0403409), while its gaps are usually too narrow, and its spin splittings have had only one test against measurement (Sakano et al., arXiv:1205.3005)."}, "notes": ["The bands, and so the gap, were made self-consistent with spin–orbit coupling, with no atom moved.", "The crystal has an inversion, which with time reversal keeps every level twofold, so no band's spins are split.", "The remaining notes are on the crystal's structure and ground state.", "The gap in r²SCAN is typically 20 to 30% too narrow, by our tests."], "structure": {"cell": {"a": 7.96}, "sites": [["Sr", "8c", 0.25, 0.25, 0.25], ["In", "4a", 0, 0, 0], ["V", "4b", 0.5, 0.5, 0.5], ["O", "24e", 0.2654, 0, 0]], "relaxed_in": "r²SCAN", "starting_structure": "a calculated one from the Materials Project"}, "values": {"r²SCAN_gap_without_the_coupling_eV": 1.97, "r²SCAN_gap_with_the_coupling_eV": 1.96, "valence_top_at": "Γ", "conduction_bottom_at": "X", "valence_split_off_energy_eV": 0.018, "valence_spin_splitting_meV": 0, "valence_spin_splitting_coefficient_α_eV_Å": 0, "conduction_spin_splitting_meV": 0, "conduction_spin_splitting_coefficient_α_eV_Å": 0}, "ground_state": {"method": "r²SCAN", "program": "dft", "energy_above_hull_meV_per_atom": 129, "magnetic_order": "none"}, "notes_on_the_results": {"notes": ["Without the coupling, the valence edge at Γ is a threefold level. With it, the edge there is fourfold, counting spins, and a twofold level lies 18 meV lower, which is the split-off energy.", "Without the coupling, the conduction edge isn't a threefold level that lies clear of the other bands, so it gets no split-off energy."]}, "run_times": {"this_property": ["r²SCAN+SOC single point with band energies (10 atoms, 4×4×4 k-mesh, with a search for the band edges over many further k-points): 5 s on 16 vCPUs (AMD EPYC)."]}}